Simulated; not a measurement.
{"formula": "C18H15ClO4", "space_group": "P2_1", "property": "refractive index and optical absorption", "method": {"name": "r²SCAN+rVV10 by independent particles, moved to HSE06's gap, without excitons, local fields, phonons or spin–orbit coupling", "program": "dft", "known_error": "In our tests on three crystals of molecules or rare-gas atoms the refractive index was 6 to 9% too high, partly because their relaxed cells are denser than the measured ones."}, "notes": ["Local fields, which are strong in a molecule or a molecular ion, would lower the index most along its bonds, and can halve the birefringence, though they hardly changed a carbonate's.", "The onsets rest on HSE06's gap, which is too narrow in such crystals, and leave out excitons, which lower a real edge and so take back much of that error, or reverse it. In our two tests, that gap lay 0.3 and 0.4 eV above the measured edge of absorption.", "Coordinates of k are in the reciprocal axes of the conventional cell.", "The remaining notes are on the crystal's structure and ground state.", "In a crystal of molecules, the gap in r²SCAN+rVV10 was typically 35 to 45% narrower than by G₀W₀ in our tests."], "caution": "Some of these results are doubtful; see the notes after them.", "structure": {"cell": {"a": 9.802, "b": 6.45, "c": 12.979, "beta": 109.27}, "sites": [["C", "2a", 0.0331, -0.0018, 0.1859], ["C", "2a", 0.0874, 0.1009, 0.6883], ["C", "2a", 0.1226, 0.4478, 0.9938], ["C", "2a", 0.1447, 0.9824, 0.7819], ["C", "2a", 0.1601, 0.1108, 0.613], ["C", "2a", 0.2712, 0.8683, 0.7977], ["C", "2a", 0.2796, 0.4134, 0.0628], ["C", "2a", 0.2867, 1, 0.6272], ["C", "2a", 0.3031, 0.4882, 0.3423], ["C", "2a", 0.3079, 0.7893, -0.0001], ["C", "2a", 0.313, 0.4968, 0.2385], ["C", "2a", 0.3395, 0.876, 0.7185], ["C", "2a", 0.3409, 0.7421, 0.8967], ["C", "2a", 0.3414, 0.6671, 0.4061], ["C", "2a", 0.3597, 0.6721, 0.1976], ["C", "2a", 0.3648, 0.6221, 0.0858], ["C", "2a", 0.3894, 0.8442, 0.3669], ["C", "2a", 0.3998, 0.8473, 0.262], ["H", "2a", -0.0131, 0.1842, 0.6733], ["H", "2a", 0.0189, 0.0256, 0.2644], ["H", "2a", 0.0759, 0.1352, 0.1583], ["H", "2a", 0.1047, 0.8667, 0.1902], ["H", "2a", 0.0881, 0.9783, 0.8409], ["H", "2a", 0.1936, 0.8226, 0.9845], ["H", "2a", 0.2658, 0.3498, 0.372], ["H", "2a", 0.3288, 0.2995, 0.0241], ["H", "2a", 0.3324, 0.6666, 0.4872], ["H", "2a", 0.3427, 0.0131, 0.5683], ["H", "2a", 0.3654, 0.9341, 0.031], ["H", "2a", 0.4197, 0.9807, 0.4181], ["H", "2a", 0.4373, 0.7867, 0.7317], ["H", "2a", 0.4379, 0.9837, 0.2311], ["H", "2a", 0.4766, 0.5893, 0.0914], ["O", "2a", 0.0253, 0.4781, 0.0299], ["O", "2a", 0.1094, 0.4499, 0.8885], ["O", "2a", 0.2834, 0.334, 0.1672], ["O", "2a", 0.4316, 0.612, 0.8965], ["Cl", "2a", 0.0897, 0.2625, 0.4976]], "relaxed_in": "r²SCAN+rVV10", "starting_structure": "a measured one from the Crystallography Open Database"}, "values": {"refractive_index_at_long_wavelengths": 1.72, "electronic_permittivity": 2.96, "refractive_index_at_589_nm": 1.76, "refractive_index_at_589_nm_by_polarisation": {"perpendicular to the bc plane": 1.68, "along b": 1.73, "along c": 1.87}, "birefringence_at_long_wavelengths": 0.172, "birefringence_at_589_nm": 0.194, "abbe_number": 23, "onset_of_direct_absorption_at_1_per_μm_eV": 3.82, "onset_above_band_gap_eV": 0.01, "onset_of_direct_absorption_at_10_per_μm_eV": 4.67, "direct_absorption_at_589_nm_per_μm": 0, "efficiency_of_an_ideal_solar_cell_0.5_μm_thick_by_direct_absorption_percent": 0.2}, "ground_state": {"method": "r²SCAN+rVV10", "program": "dft", "energy_above_hull_meV_per_atom": 229, "magnetic_order": "none"}, "notes_on_the_results": {"notes": ["Every transition is moved up by 0.88 eV, which makes the least direct gap 3.81 eV, as in HSE06. That is also its band gap, to within 0.02 eV.", "The transition across r²SCAN+rVV10's least direct gap, at the zone-boundary point k = (0.5, 0, −0.5), is weak: its Kane energy 2|p|²/m is 0.06 eV, as a mean over polarisations. That is summed over the 2 transitions within about 0.03 eV of the lowest. The first transition at that point whose mean Kane energy is 1 eV or more lies 0.92 eV higher.", "Some polarisation reaches 1 per μm at 3.81 eV, but from 4.03 to 4.42 eV none does, and only at 4.50 eV do they all. The first polarisation lies at 3° from a and the last at 9° from a, 7° apart. In between, the strongest absorption falls back to 0.00 per μm, at 4.18 eV.", "Up to 11 eV, the mean ε₂, smoothed by 0.1 eV, has 6 peaks, of which the lowest in energy and the most prominent are 4.0 at 4.8 eV, 2.6 at 5.3 eV, 2.8 at 5.8 eV and 3.5 at 6.3 eV.", "A weaker band lies below the main absorption, and the onset at 1 per μm may be either's."]}, "run_times": {"this_property": ["HSE06 single point with band energies (76 atoms, 12 k-points, bands at 6 k-points): 58 s on 32 vCPUs (Intel Xeon).", "r²SCAN+rVV10 single point with independent-particle optics (76 atoms, 32 k-points, 16-point k-mesh for the optics, 304 bands, k·p interpolation between the k-points): 2.6 min on 16 vCPUs (Intel Xeon).", "r²SCAN+rVV10 single point with independent-particle optics (76 atoms, 32 k-points, 1 k-point for the optics, 107 empty bands): 64 s on 16 vCPUs (Intel Xeon).", "Together these used 89 vCPU-minutes."]}}